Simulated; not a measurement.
{"formula": "Fe17Ni12", "space_group": "I-43m", "property": "magnetic ground state among collinear orders", "method": {"name": "r²SCAN", "program": "dft", "known_error": "On metals of V to Ni other than oxides and halides in our tests, it told rightly whether a magnet has a net moment or is an antiferromagnet in 82 of 96, made strong magnets' net moments 14% too large on average, and gave moments to 13 of 22 that have no magnetic order. Its competing phases and elements may have used any of our builds. Put on one zero, their energies agreed within 0.13 meV per atom in nine of ten, but about one magnetic run in fifty ended in another state."}, "notes": ["The moments are spins alone, and a site's is that within a sphere whose radius is about 0.4 of its atom's shortest bond.", "A label such as Fe1 counts that element's sites, in the structure's order.", "Moments that are too large can reverse the polarisation's sign, as they do in iron.", "r²SCAN puts the magnetic metals Cr, Fe and Co too low in energy beside many of their compounds, so one that has been made can seem unstable, most of all where that element is among its competing phases.", "In our tests r²SCAN made most magnetic metals' net moments too large, a few by over half. A weak moment can be several times too large, and even a large one may not be real."], "caution": "Some of these results are doubtful; see the notes after them.", "values": {"magnetic_order": "ferromagnetic", "kind_of_order_is_decided_in_this_method": true, "net_moment_μB_per_formula_unit": 57.74, "magnetisation_T": 2.02, "site_moments_μB": {"Fe1": 3.15, "Fe2": 2.97, "Fe3": 2.95, "Ni": 0.87}, "spin_polarisation_at_fermi_level_percent": -63, "list_of_orders": [{"order": "parallel spins", "energy_meV_per_magnetic_atom": 0}, {"order": "spins opposed in none of the Fe2–Fe3 pairs at 2.49 Å, none of the Fe3–Fe3 pairs at 2.57 Å, none at 2.64 Å and all of the Fe1–Fe2 pairs at 2.68 Å", "energy_meV_per_magnetic_atom": 37}, {"order": "spins opposed in all of the Fe2–Fe3 pairs at 2.49 Å, none of the Fe3–Fe3 pairs at 2.57 Å, none at 2.64 Å and all of the Fe1–Fe2 pairs at 2.68 Å", "energy_meV_per_magnetic_atom": 130}]}, "structure": {"cell": {"a": 8.738}, "sites": [["Fe", "2a", 0, 0, 0], ["Fe", "8c", 0.1773, 0.1773, 0.1773], ["Fe", "24g", 0.1409, 0.1409, 0.4572], ["Ni", "24g", 0.0936, 0.0936, 0.7166]], "relaxed_in": "r²SCAN", "starting_structure": "a calculated one from the Alexandria database"}, "ground_state": {"method": "r²SCAN", "program": "dft", "energy_above_hull_meV_per_atom": 78}, "notes_on_the_results": {"notes": ["By their coarse meshes of k-points, the list's energies can be several meV off.", "The polarisation is averaged over about 0.1 eV, and is negative since it favours the minority spin.", "This is the lowest state found from 13 collinear starts. The list's distances and energies, per Fe or Ni atom, are from rougher runs with fewer k-points, on the structure relaxed from parallel spins. With the two compared states relaxed and with the full k-points, the best other state lies 32 meV per Fe or Ni atom higher. The list leaves out further states, from +146 up."]}}